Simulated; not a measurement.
{"formula": "BaPd2Bi2", "space_group": "P4/nmm", "property": "electric field gradients and quadrupole couplings", "method": {"name": "r²SCAN+rVV10", "program": "our DFT code", "known_error": "In our tests on 74 crystals, 83 quadrupole couplings of various elements lay typically 10% from the measured ones, and within 25% four times in five, though small ones can be far off."}, "notes": ["The gradients are for atoms at rest. Vzz is the tensor's principal value of largest size. A coupling is the size of eQVzz/h, for the isotope's tabulated quadrupole moment Q (Stone, IAEA, INDC(NDS)-0833, 2021, and for Bi arXiv:2503.19488). A site's number counts its element's sites in the structure's order. The gradients are calculated with harder PAW data than usual, which can change the gradients at elements other than Bi by about a tenth.", "Spin–orbit coupling is left out, which can move the gradients at and beside Bi. In our tests it moved some heavy elements' by next to nothing, and Bi's in Bi₂Se₃ by over half."], "caution": "Some of these results are doubtful; see the notes after them.", "values": {"sites": {"Ba": {"Vzz_1e21_V_per_m2": 0.72, "asymmetry": 0.0, "isotope": "137Ba", "quadrupole_coupling_size_MHz": 4.09, "highest_NQR_line_MHz": 2.04}, "Pd1": {"Vzz_1e21_V_per_m2": 1.37, "asymmetry": 0.0, "isotope": "105Pd", "quadrupole_coupling_size_MHz": 21.8, "highest_NQR_line_MHz": 6.55}, "Pd2": {"Vzz_1e21_V_per_m2": null}, "Bi1": {"Vzz_1e21_V_per_m2": -42.9, "asymmetry": 0.0, "Vzz_axis": "along c", "isotope": "209Bi", "quadrupole_coupling_size_MHz": 437, "highest_NQR_line_MHz": 72.9}, "Bi2": {"Vzz_1e21_V_per_m2": 9.39, "asymmetry": 0.0, "Vzz_axis": "along c (towards a neighbouring Pd)", "isotope": "209Bi", "quadrupole_coupling_size_MHz": 95.8, "highest_NQR_line_MHz": 16.0}}}, "structure": {"origin_choice": 2, "cell": {"a": 4.89, "c": 10.898}, "sites": [["Ba", "2c", 0.25, 0.25, 0.2411], ["Pd", "2a", 0.75, 0.25, 0], ["Pd", "2c", 0.25, 0.25, 0.6254], ["Bi", "2b", 0.75, 0.25, 0.5], ["Bi", "2c", 0.25, 0.25, 0.8781]], "relaxed_in": "r²SCAN+rVV10", "starting_structure": "a guess, made by putting other elements into another crystal's structure, and relaxing or resizing it with learned potentials"}, "ground_state": {"method": "r²SCAN+rVV10", "program": "our DFT code", "energy_above_hull_meV_per_atom": 0, "magnetic_order": "none"}, "notes_on_the_results": {"notes": ["In 10²¹ V/m², Vzz comes out as −0.62 (asymmetry 0.00) at Pd2. That isn't given as a value, since it changes much with the k-points.", "At Bi2, a coarser mesh of k-points changes the gradient by 6%.", "By Löwdin's projections, Bi1's p orbital along the axis of Vzz holds 1.24 electrons, and the two across it 1.03 each on average; Bi2's p orbital along the axis of Vzz holds 1.12 electrons, and the two across it 1.16 each on average. These counts move charge from anions to cations, so they compare only between sites with like neighbours, and to about 0.03 electron. In our tests such counts followed large changes of a gradient, but not always those of about 10%.", "The gradient at Pd1 is what is left of large parts that cancel. In our repeats of gradients over 0.3 × 10²¹ V/m² that passed our other checks, our DFT code's and VASP's sizes differed by over a quarter at 3 of 36 sites of Pd and 12 of 55 of Pt.", "At Ba and Pd1, a coarser mesh of k-points may change the gradient by up to a quarter, or by 0.04 × 10²¹ V/m² where it is small."]}, "run_times": {"this_property": ["Our DFT code, r²SCAN+rVV10 single point with electric field gradients, 2 runs (10 atoms, 800 eV cutoff): 34 s (726 k-points) and 94 s (1,440 k-points) on 16 vCPUs.", "Our DFT code, r²SCAN+rVV10 single point (10 atoms, 384 k-points): 39 s on 4 vCPUs (AMD EPYC).", "Together these used 37 vCPU-minutes."]}}